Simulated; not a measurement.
{"material": "amorphous Ti₀.₉Dy₀.₁O₁.₉₅ on GaN", "family": "amorphous insulators on GaN and silicon carbide", "design": {"channel": "GaN", "host": "Ti", "guest": "Dy", "share": 0.1, "nitrogen": 0}, "what": "one periodic stack of amorphous Ti₀.₉Dy₀.₁O₁.₉₅ and GaN(0001), with two interfaces", "formula": "Dy4Ga120Ti33H18N120O81", "method": "Quenched from the melt with the learned potential PET-MAD, and partly relaxed in r²SCAN (our DFT code) with the channel's inner planes held. The barriers use this stack's line-up, HSE06 edges for the channel, and dielectric-dependent PBE0 edges for the vibrating glass. The channel is two mirrored halves, whose backs are capped with hydrogen and face each other across a gap.", "check_against_measurements": {"summary": "Barriers for holes were compared with 18 photoemission values from three groups, mostly of simple oxides on GaN. A change of insulator within one group's values was 0.63 eV off, against 1.03 eV for predicting no change, but among the metal oxides alone it was hardly better than predicting no change. Barriers for electrons failed the same check (1.6 eV off, no better than no change), and oxynitrides, the interface's own dipole and the other properties are unchecked.", "properties": {"barrier for holes": {"bar": "missed, with an error in a change of 0.63 eV, where 0.5 was allowed and predicting no change gives 1.03", "least_change_taken_as_resolved": "0.65 eV"}}, "failed": {"barrier for electrons": "an error in a change of 1.63 eV, against a bar of 0.50 and 1.60 for predicting no change"}}, "known_limit": "Against 12 measured cases on GaN and SiC, ten of this method's conduction edges were within about 0.8 eV, as often high as low. MgO's was about 3 eV too low, and that of an oxide of Al and Ti 1.5 eV too high. So a change in the barrier for electrons between insulators was no better than predicting none. Where our DFT code holds a lanthanide's 4f shell in the core, it uses pslibrary's PAW files with an added f projector. That projector was set by agreement with VASP, so a repeat in VASP isn't wholly independent.", "caveats": ["The learned potential treated Dy as Y. DFT has Dy with its 4f shell in the core, so the edges leave out any 4f levels.", "By our own rule, a cell is partly crystallised if its cations' strongest Bragg peak is over half a perfect crystal's. Glassy ones have 0.15 to 0.4 of it, and some lie between.", "The hybrid's gaps of these glasses can miss those of real films by about 2 eV either way. Silica's is 9.9 eV against a measured 8.9 (Afanas'ev and Stesmans, 2000), and MgO's barriers on GaN are 2.3 eV for holes and 0.1 for electrons, against a measured 1.2 and 2.8 (Supardan and colleagues, 2019)."], "against_photoemission": "This very pair wasn't compared. In the check's TiO₂ on GaN, the insulator's conduction edge over the channel's valence edge is 0.53 eV above one group's measured value, and the barrier for holes is 0.34 eV above one group's measured value. This design may miss by another amount.", "quench_ps": 13.8, "partly_crystallised": false, "strongest_bragg_peak_of_the_cations": 0.284, "barriers_ev": {"electrons": 0.234, "holes": 1.171}, "r2scan_gap_at_one_k_point_ev": 1.945, "largest_force_left_ev_angstrom": 0.306, "structure_from_learned_potential": {"lattice_angstrom": [[9.567, 5.524, 0.0], [-9.567, 5.524, 0.0], [0.0, 0.0, 45.529]], "sites_fractional": [["Ga", 0.0015, 0.5022, 0.6154], ["Ga", 0.1649, 0.8368, 0.6175], ["Ga", 0.0015, 0.007, 0.6173], ["Ga", 0.1678, 0.341, 0.6175], ["Ga", 0.3325, 0.674, 0.6151], ["Ga", 0.3299, 0.1725, 0.6168], ["Ga", 0.4989, 0.5055, 0.6134], ["Ga", 0.6622, 0.833, 0.6183], ["Ga", 0.4968, 0.9994, 0.614], ["Ga", 0.6611, 0.3346, 0.6161], ["Ga", 0.8318, 0.666, 0.6152], ["Ga", 0.831, 0.1695, 0.6175], ["N", 0.1631, 0.6715, 0.6014], ["N", 0.3292, 0.0046, 0.6026], ["N", 0.1651, 0.1735, 0.6023], ["N", 0.3317, 0.5062, 0.6016], ["N", 0.5004, 0.835, 0.601], ["N", 0.4978, 0.3355, 0.6016], ["N", 0.6685, 0.6708, 0.6017], ["N", 0.831, 0.0002, 0.6038], ["N", 0.6623, 0.1696, 0.6019], ["N", 0.8305, 0.4971, 0.6022], ["N", 0.999, 0.8373, 0.6031], ["N", 0.9996, 0.3348, 0.6023], ["Ga", 0.1661, 0.6676, 0.559], ["Ga", 0.3323, 0.0006, 0.5596], ["Ga", 0.1665, 0.1678, 0.5596], ["Ga", 0.3323, 0.5004, 0.559], ["Ga", 0.5005, 0.8331, 0.5588], ["Ga", 0.4998, 0.3329, 0.559], ["Ga", 0.6674, 0.668, 0.5591], ["Ga", 0.8328, 0.9997, 0.5603], ["Ga", 0.6666, 0.1674, 0.5593], ["Ga", 0.8329, 0.4991, 0.5592], ["Ga", 0.0005, 0.8343, 0.5598], ["Ga", 0.0001, 0.3331, 0.5596], ["N", 0.0, 0.5, 0.5452], ["N", 0.1667, 0.8333, 0.5452], ["N", 0.0, 0.0, 0.5452], ["N", 0.1667, 0.3333, 0.5452], ["N", 0.3333, 0.6667, 0.5452], ["N", 0.3333, 0.1667, 0.5452], ["N", 0.5, 0.5, 0.5452], ["N", 0.6667, 0.8333, 0.5452], ["N", 0.5, 0.0, 0.5452], ["N", 0.6667, 0.3333, 0.5452], ["N", 0.8333, 0.6667, 0.5452], ["N", 0.8333, 0.1667, 0.5452], ["Ga", 0.0, 0.5, 0.5022], ["Ga", 0.1667, 0.8333, 0.5022], ["Ga", 0.0, 0.0, 0.5022], ["Ga", 0.1667, 0.3333, 0.5022], ["Ga", 0.3333, 0.6667, 0.5022], ["Ga", 0.3333, 0.1667, 0.5022], ["Ga", 0.5, 0.5, 0.5022], ["Ga", 0.6667, 0.8333, 0.5022], ["Ga", 0.5, 0.0, 0.5022], ["Ga", 0.6667, 0.3333, 0.5022], ["Ga", 0.8333, 0.6667, 0.5022], ["Ga", 0.8333, 0.1667, 0.5022], ["N", 0.1667, 0.6667, 0.4881], ["N", 0.3333, 1.0, 0.4881], ["N", 0.1667, 0.1667, 0.4881], ["N", 0.3333, 0.5, 0.4881], ["N", 0.5, 0.8333, 0.4881], ["N", 0.5, 0.3333, 0.4881], ["N", 0.6667, 0.6667, 0.4881], ["N", 0.8333, 1.0, 0.4881], ["N", 0.6667, 0.1667, 0.4881], ["N", 0.8333, 0.5, 0.4881], ["N", 0.0, 0.8333, 0.4881], ["N", 1.0, 0.3333, 0.4881], ["Ga", 0.1667, 0.6667, 0.4451], ["Ga", 0.3333, 1.0, 0.4451], ["Ga", 0.1667, 0.1667, 0.4451], ["Ga", 0.3333, 0.5, 0.4451], ["Ga", 0.5, 0.8333, 0.4451], ["Ga", 0.5, 0.3333, 0.4451], ["Ga", 0.6667, 0.6667, 0.4451], ["Ga", 0.8333, 1.0, 0.4451], ["Ga", 0.6667, 0.1667, 0.4451], ["Ga", 0.8333, 0.5, 0.4451], ["Ga", 0.0, 0.8333, 0.4451], ["Ga", 1.0, 0.3333, 0.4451], ["N", 0.0, 0.5, 0.4311], ["N", 0.1667, 0.8333, 0.4311], ["N", 0.0, 0.0, 0.4311], ["N", 0.1667, 0.3333, 0.4311], ["N", 0.3333, 0.6667, 0.4311], ["N", 0.3333, 0.1667, 0.4311], ["N", 0.5, 0.5, 0.4311], ["N", 0.6667, 0.8333, 0.4311], ["N", 0.5, 0.0, 0.4311], ["N", 0.6667, 0.3333, 0.4311], ["N", 0.8333, 0.6667, 0.4311], ["N", 0.8333, 0.1667, 0.4311], ["Ga", 0.0, 0.5, 0.3881], ["Ga", 0.1667, 0.8333, 0.3881], ["Ga", 0.0, 0.0, 0.3881], ["Ga", 0.1667, 0.3333, 0.3881], ["Ga", 0.3333, 0.6667, 0.3881], ["Ga", 0.3333, 0.1667, 0.3881], ["Ga", 0.5, 0.5, 0.3881], ["Ga", 0.6667, 0.8333, 0.3881], ["Ga", 0.5, 0.0, 0.3881], ["Ga", 0.6667, 0.3333, 0.3881], ["Ga", 0.8333, 0.6667, 0.3881], ["Ga", 0.8333, 0.1667, 0.3881], ["N", 0.1667, 0.6667, 0.374], ["N", 0.3333, 1.0, 0.374], ["N", 0.1667, 0.1667, 0.374], ["N", 0.3333, 0.5, 0.374], ["N", 0.5, 0.8333, 0.374], ["N", 0.5, 0.3333, 0.374], ["N", 0.6667, 0.6667, 0.374], ["N", 0.8333, 1.0, 0.374], ["N", 0.6667, 0.1667, 0.374], ["N", 0.8333, 0.5, 0.374], ["N", 0.0, 0.8333, 0.374], ["N", 1.0, 0.3333, 0.374], ["H", 0.3333, 1.0, 0.3516], ["H", 0.1667, 0.1667, 0.3516], ["H", 0.3333, 0.5, 0.3516], ["H", 0.5, 0.8333, 0.3516], ["H", 0.6667, 0.6667, 0.3516], ["H", 0.6667, 0.1667, 0.3516], ["H", 0.8333, 0.5, 0.3516], ["H", 0.0, 0.8333, 0.3516], ["H", 1.0, 0.3333, 0.3516], ["Ga", 0.0026, 0.5071, 0.9972], ["Ga", 0.1742, 0.8407, 0.9979], ["Ga", 0.9994, 0.0016, 0.0011], ["Ga", 0.1813, 0.3333, 0.0014], ["Ga", 0.3312, 0.6587, 0.9996], ["Ga", 0.332, 0.185, 0.0007], ["Ga", 0.5033, 0.5008, 0.9997], ["Ga", 0.6673, 0.8309, 0.0023], ["Ga", 0.5029, 0.0015, 0.0001], ["Ga", 0.6671, 0.3279, 0.9986], ["Ga", 0.8319, 0.6653, 0.9982], ["Ga", 0.8374, 0.1662, 0.0005], ["N", 0.17, 0.6715, 0.0126], ["N", 0.3381, 0.0121, 0.0121], ["N", 0.1625, 0.1619, 0.0171], ["N", 0.3404, 0.5026, 0.0162], ["N", 0.4964, 0.8289, 0.0138], ["N", 0.5067, 0.3372, 0.0138], ["N", 0.6697, 0.666, 0.0147], ["N", 0.8331, 0.9983, 0.0154], ["N", 0.6705, 0.1663, 0.0146], ["N", 0.8322, 0.498, 0.0128], ["N", 0.0019, 0.8324, 0.0119], ["N", 0.009, 0.339, 0.0108], ["Ga", 0.1672, 0.6673, 0.0561], ["Ga", 0.334, 0.0018, 0.0561], ["Ga", 0.1664, 0.166, 0.0586], ["Ga", 0.3349, 0.5009, 0.0578], ["Ga", 0.499, 0.8322, 0.0568], ["Ga", 0.5014, 0.3341, 0.0568], ["Ga", 0.6671, 0.666, 0.0571], ["Ga", 0.8335, 1.0, 0.0576], ["Ga", 0.667, 0.1668, 0.057], ["Ga", 0.8329, 0.4995, 0.056], ["Ga", 0.0002, 0.8328, 0.056], ["Ga", 0.0016, 0.3348, 0.0558], ["N", 0.0, 0.5, 0.0711], ["N", 0.1667, 0.8333, 0.0711], ["N", 0.0, 0.0, 0.0711], ["N", 0.1667, 0.3333, 0.0711], ["N", 0.3333, 0.6667, 0.0711], ["N", 0.3333, 0.1667, 0.0711], ["N", 0.5, 0.5, 0.0711], ["N", 0.6667, 0.8333, 0.0711], ["N", 0.5, 0.0, 0.0711], ["N", 0.6667, 0.3333, 0.0711], ["N", 0.8333, 0.6667, 0.0711], ["N", 0.8333, 0.1667, 0.0711], ["Ga", 0.0, 0.5, 0.1141], ["Ga", 0.1667, 0.8333, 0.1141], ["Ga", 0.0, 0.0, 0.1141], ["Ga", 0.1667, 0.3333, 0.1141], ["Ga", 0.3333, 0.6667, 0.1141], ["Ga", 0.3333, 0.1667, 0.1141], ["Ga", 0.5, 0.5, 0.1141], ["Ga", 0.6667, 0.8333, 0.1141], ["Ga", 0.5, 0.0, 0.1141], ["Ga", 0.6667, 0.3333, 0.1141], ["Ga", 0.8333, 0.6667, 0.1141], ["Ga", 0.8333, 0.1667, 0.1141], ["N", 0.1667, 0.6667, 0.1281], ["N", 0.3333, 1.0, 0.1281], ["N", 0.1667, 0.1667, 0.1281], ["N", 0.3333, 0.5, 0.1281], ["N", 0.5, 0.8333, 0.1281], ["N", 0.5, 0.3333, 0.1281], ["N", 0.6667, 0.6667, 0.1281], ["N", 0.8333, 1.0, 0.1281], ["N", 0.6667, 0.1667, 0.1281], ["N", 0.8333, 0.5, 0.1281], ["N", 0.0, 0.8333, 0.1281], ["N", 1.0, 0.3333, 0.1281], ["Ga", 0.1667, 0.6667, 0.1711], ["Ga", 0.3333, 1.0, 0.1711], ["Ga", 0.1667, 0.1667, 0.1711], ["Ga", 0.3333, 0.5, 0.1711], ["Ga", 0.5, 0.8333, 0.1711], ["Ga", 0.5, 0.3333, 0.1711], ["Ga", 0.6667, 0.6667, 0.1711], ["Ga", 0.8333, 1.0, 0.1711], ["Ga", 0.6667, 0.1667, 0.1711], ["Ga", 0.8333, 0.5, 0.1711], ["Ga", 0.0, 0.8333, 0.1711], ["Ga", 1.0, 0.3333, 0.1711], ["N", 0.0, 0.5, 0.1852], ["N", 0.1667, 0.8333, 0.1852], ["N", 0.0, 0.0, 0.1852], ["N", 0.1667, 0.3333, 0.1852], ["N", 0.3333, 0.6667, 0.1852], ["N", 0.3333, 0.1667, 0.1852], ["N", 0.5, 0.5, 0.1852], ["N", 0.6667, 0.8333, 0.1852], ["N", 0.5, 0.0, 0.1852], ["N", 0.6667, 0.3333, 0.1852], ["N", 0.8333, 0.6667, 0.1852], ["N", 0.8333, 0.1667, 0.1852], ["Ga", 0.0, 0.5, 0.2282], ["Ga", 0.1667, 0.8333, 0.2282], ["Ga", 0.0, 0.0, 0.2282], ["Ga", 0.1667, 0.3333, 0.2282], ["Ga", 0.3333, 0.6667, 0.2282], ["Ga", 0.3333, 0.1667, 0.2282], ["Ga", 0.5, 0.5, 0.2282], ["Ga", 0.6667, 0.8333, 0.2282], ["Ga", 0.5, 0.0, 0.2282], ["Ga", 0.6667, 0.3333, 0.2282], ["Ga", 0.8333, 0.6667, 0.2282], ["Ga", 0.8333, 0.1667, 0.2282], ["N", 0.1667, 0.6667, 0.2422], ["N", 0.3333, 1.0, 0.2422], ["N", 0.1667, 0.1667, 0.2422], ["N", 0.3333, 0.5, 0.2422], ["N", 0.5, 0.8333, 0.2422], ["N", 0.5, 0.3333, 0.2422], ["N", 0.6667, 0.6667, 0.2422], ["N", 0.8333, 1.0, 0.2422], ["N", 0.6667, 0.1667, 0.2422], ["N", 0.8333, 0.5, 0.2422], ["N", 0.0, 0.8333, 0.2422], ["N", 1.0, 0.3333, 0.2422], ["H", 0.3333, 1.0, 0.2646], ["H", 0.1667, 0.1667, 0.2646], ["H", 0.3333, 0.5, 0.2646], ["H", 0.5, 0.8333, 0.2646], ["H", 0.6667, 0.6667, 0.2646], ["H", 0.6667, 0.1667, 0.2646], ["H", 0.8333, 0.5, 0.2646], ["H", 0.0, 0.8333, 0.2646], ["H", 1.0, 0.3333, 0.2646], ["O", 0.0064, 0.5092, 0.6567], ["Ti", 0.1607, 0.1558, 0.6855], ["O", 0.404, 0.8417, 0.7567], ["O", 0.0876, 0.7325, 0.8101], ["O", 0.681, 0.405, 0.8042], ["O", 0.1886, 0.8862, 0.7656], ["O", 0.5723, 0.9237, 0.8626], ["O", 0.9077, 0.6099, 0.7079], ["O", 0.7185, 0.0351, 0.7796], ["O", 0.4966, 0.5021, 0.6535], ["O", 0.8083, 0.6827, 0.8141], ["O", 0.7896, 0.438, 0.9135], ["O", 0.7293, 0.0981, 0.7225], ["Ti", 0.3406, 0.4658, 0.9421], ["O", 0.7065, 0.165, 0.8203], ["Ti", 0.9051, 0.6041, 0.9313], ["O", 0.841, 0.3332, 0.7598], ["O", 0.3013, 0.689, 0.6544], ["Ti", 0.3254, 0.8562, 0.6779], ["O", 0.3501, 0.4943, 0.7487], ["O", 0.9222, 0.0602, 0.902], ["Ti", 0.0732, 0.1352, 0.9281], ["O", 0.8075, 0.997, 0.8428], ["O", 0.0236, 0.0597, 0.9628], ["Ti", 0.8054, 0.6648, 0.8631], ["Ti", 0.4652, 0.7695, 0.8904], ["Ti", 0.8568, 0.4976, 0.6755], ["O", 0.0171, 0.2654, 0.7599], ["O", 0.6461, 0.3491, 0.6602], ["O", 0.684, 0.1108, 0.911], ["O", 0.0002, 0.9565, 0.7956], ["Ti", 0.6555, 0.6895, 0.9335], ["Ti", 0.4326, 0.1897, 0.8691], ["O", 0.6343, 0.3852, 0.7424], ["Dy", 0.2163, 0.41, 0.7863], ["O", 0.4569, 0.1734, 0.91], ["O", 0.3943, 0.2732, 0.7699], ["Ti", 0.5208, 0.2412, 0.7922], ["O", 0.1247, 0.115, 0.852], ["Ti", 0.4886, 0.3731, 0.6768], ["O", 0.4098, 0.4892, 0.8172], ["Ti", 0.1099, 0.9769, 0.8754], ["O", 0.5463, 0.8036, 0.7234], ["Ti", 0.2344, 0.8879, 0.9201], ["O", 0.8629, 0.2376, 0.8701], ["O", 0.3661, 0.626, 0.8641], ["Ti", 0.9502, 0.2707, 0.7233], ["Ti", 0.4306, 0.5042, 0.8575], ["O", 0.2773, 0.9911, 0.8714], ["Ti", 0.8143, 0.4629, 0.7391], ["O", 0.0626, 0.7514, 0.9088], ["Ti", 0.7869, 0.3139, 0.8489], ["O", 0.4797, 0.9751, 0.6538], ["O", 0.9858, 0.5557, 0.9588], ["Ti", 0.7742, 0.0478, 0.882], ["O", 0.4236, 0.8845, 0.813], ["O", 0.3545, 0.8202, 0.9082], ["O", 0.6797, 0.829, 0.961], ["O", 0.1761, 0.8511, 0.6592], ["Dy", 0.3282, 0.0825, 0.7372], ["O", 0.4731, 0.6031, 0.9119], ["O", 0.2142, 0.8745, 0.958], ["O", 0.0314, 0.1846, 0.7038], ["Ti", 0.5969, 0.9962, 0.7495], ["Ti", 0.6423, 0.2567, 0.9209], ["O", 0.5211, 0.1114, 0.7649], ["Ti", 0.8661, 0.2362, 0.7902], ["O", 0.6523, 0.8611, 0.9087], ["O", 0.5226, 0.974, 0.9609], ["O", 0.5995, 0.5817, 0.769], ["O", 0.9028, 0.6169, 0.7682], ["Ti", 0.861, 0.5391, 0.8084], ["O", 0.3947, 0.3325, 0.8706], ["O", 0.6091, 0.7916, 0.8074], ["Ti", 0.4876, 0.4418, 0.7425], ["O", 0.1823, 0.3734, 0.6578], ["Ti", 0.607, 0.9483, 0.8225], ["O", 0.3744, 0.582, 0.6975], ["O", 0.7659, 0.6697, 0.9025], ["O", 0.1428, 0.013, 0.7084], ["O", 0.8467, 0.6464, 0.655], ["Ti", 0.6159, 0.6353, 0.8066], ["Dy", 0.9672, 0.8238, 0.6871], ["O", 0.8501, 0.5292, 0.8518], ["O", 0.6242, 0.7957, 0.6573], ["O", 0.0834, 0.4421, 0.7117], ["Ti", 0.6042, 0.7168, 0.6929], ["O", 0.5341, 0.538, 0.9584], ["Ti", 0.3591, 0.6732, 0.7338], ["O", 0.8188, 0.1328, 0.961], ["O", 0.8116, 0.6683, 0.9569], ["O", 0.4235, 0.0077, 0.7056], ["O", 0.8107, 0.3533, 0.7041], ["O", 0.3588, 0.2773, 0.7098], ["Ti", 0.6725, 0.9922, 0.9434], ["O", 0.6353, 0.283, 0.9592], ["O", 0.9482, 0.8418, 0.8581], ["O", 0.8047, 0.1751, 0.6557], ["Ti", 0.0196, 0.8065, 0.7849], ["O", 0.3004, 0.3165, 0.9718], ["O", 0.6195, 0.6127, 0.8522], ["Ti", 0.275, 0.788, 0.7882], ["O", 0.2914, 0.5722, 0.9618], ["O", 0.6267, 0.2679, 0.8687], ["Dy", 0.6437, 0.1444, 0.683], ["O", 0.921, 0.4033, 0.814], ["O", 0.2535, 0.7167, 0.7079], ["Ti", 0.2076, 0.5254, 0.6799], ["O", 0.2296, 0.6117, 0.7776], ["O", 0.7783, 0.798, 0.7038], ["O", 0.0138, 0.2208, 0.8113], ["O", 0.1888, 0.3246, 0.9219], ["O", 0.3334, 0.2125, 0.6569], ["O", 0.1528, 0.0307, 0.9145], ["Ti", 0.9799, 0.0534, 0.8262], ["O", 0.4358, 0.1715, 0.8255], ["O", 0.0375, 0.0227, 0.6575], ["O", 0.573, 0.5227, 0.7061]]}, "structure_after_r2scan": {"lattice_angstrom": [[9.567, 5.524, 0.0], [-9.567, 5.524, 0.0], [0.0, 0.0, 45.529]], "sites_fractional": [["Ga", 0.004, 0.5016, 0.6148], ["Ga", 0.1664, 0.8364, 0.617], ["Ga", 0.0031, 0.0057, 0.6173], ["Ga", 0.1691, 0.3388, 0.6169], ["Ga", 0.3346, 0.6738, 0.6146], ["Ga", 0.3336, 0.1716, 0.6178], ["Ga", 0.5003, 0.5029, 0.6147], ["Ga", 0.6625, 0.8308, 0.6191], ["Ga", 0.4986, 0.9992, 0.6144], ["Ga", 0.6637, 0.3344, 0.6159], ["Ga", 0.8343, 0.6664, 0.6144], ["Ga", 0.8318, 0.1687, 0.6196], ["N", 0.1652, 0.6711, 0.6012], ["N", 0.3314, 0.004, 0.6026], ["N", 0.1686, 0.1723, 0.6027], ["N", 0.3346, 0.5055, 0.602], ["N", 0.5029, 0.8353, 0.6012], ["N", 0.4996, 0.3346, 0.6019], ["N", 0.6686, 0.669, 0.6022], ["N", 0.8316, 0.0, 0.6047], ["N", 0.6654, 0.1691, 0.6026], ["N", 0.8331, 0.4971, 0.602], ["N", 0.0008, 0.8371, 0.6026], ["N", 0.9998, 0.3325, 0.6027], ["Ga", 0.1664, 0.6677, 0.5588], ["Ga", 0.3327, 0.0008, 0.5596], ["Ga", 0.1671, 0.1676, 0.5597], ["Ga", 0.333, 0.5004, 0.5592], ["Ga", 0.5011, 0.8334, 0.5589], ["Ga", 0.4997, 0.3328, 0.5591], ["Ga", 0.6669, 0.6678, 0.5593], ["Ga", 0.8327, 0.9999, 0.5608], ["Ga", 0.6672, 0.1673, 0.5596], ["Ga", 0.8331, 0.499, 0.559], ["Ga", 0.0008, 0.8345, 0.5595], ["Ga", 0.9996, 0.3323, 0.5598], ["N", 0.0, 0.5, 0.5452], ["N", 0.1667, 0.8333, 0.5452], ["N", 0.0, 0.0, 0.5452], ["N", 0.1667, 0.3333, 0.5452], ["N", 0.3333, 0.6667, 0.5452], ["N", 0.3333, 0.1667, 0.5452], ["N", 0.5, 0.5, 0.5452], ["N", 0.6667, 0.8333, 0.5452], ["N", 0.5, 0.0, 0.5452], ["N", 0.6667, 0.3333, 0.5452], ["N", 0.8333, 0.6667, 0.5452], ["N", 0.8333, 0.1667, 0.5452], ["Ga", 0.0, 0.5, 0.5022], ["Ga", 0.1667, 0.8333, 0.5022], ["Ga", 0.0, 0.0, 0.5022], ["Ga", 0.1667, 0.3333, 0.5022], ["Ga", 0.3333, 0.6667, 0.5022], ["Ga", 0.3333, 0.1667, 0.5022], ["Ga", 0.5, 0.5, 0.5022], ["Ga", 0.6667, 0.8333, 0.5022], ["Ga", 0.5, 0.0, 0.5022], ["Ga", 0.6667, 0.3333, 0.5022], ["Ga", 0.8333, 0.6667, 0.5022], ["Ga", 0.8333, 0.1667, 0.5022], ["N", 0.1667, 0.6667, 0.4881], ["N", 0.3333, 1.0, 0.4881], ["N", 0.1667, 0.1667, 0.4881], ["N", 0.3333, 0.5, 0.4881], ["N", 0.5, 0.8333, 0.4881], ["N", 0.5, 0.3333, 0.4881], ["N", 0.6667, 0.6667, 0.4881], ["N", 0.8333, 1.0, 0.4881], ["N", 0.6667, 0.1667, 0.4881], ["N", 0.8333, 0.5, 0.4881], ["N", 0.0, 0.8333, 0.4881], ["N", 1.0, 0.3333, 0.4881], ["Ga", 0.1667, 0.6667, 0.4451], ["Ga", 0.3333, 1.0, 0.4451], ["Ga", 0.1667, 0.1667, 0.4451], ["Ga", 0.3333, 0.5, 0.4451], ["Ga", 0.5, 0.8333, 0.4451], ["Ga", 0.5, 0.3333, 0.4451], ["Ga", 0.6667, 0.6667, 0.4451], ["Ga", 0.8333, 1.0, 0.4451], ["Ga", 0.6667, 0.1667, 0.4451], ["Ga", 0.8333, 0.5, 0.4451], ["Ga", 0.0, 0.8333, 0.4451], ["Ga", 1.0, 0.3333, 0.4451], ["N", 0.0, 0.5, 0.4311], ["N", 0.1667, 0.8333, 0.4311], ["N", 0.0, 0.0, 0.4311], ["N", 0.1667, 0.3333, 0.4311], ["N", 0.3333, 0.6667, 0.4311], ["N", 0.3333, 0.1667, 0.4311], ["N", 0.5, 0.5, 0.4311], ["N", 0.6667, 0.8333, 0.4311], ["N", 0.5, 0.0, 0.4311], ["N", 0.6667, 0.3333, 0.4311], ["N", 0.8333, 0.6667, 0.4311], ["N", 0.8333, 0.1667, 0.4311], ["Ga", 0.0, 0.5, 0.3881], ["Ga", 0.1667, 0.8333, 0.3881], ["Ga", 0.0, 0.0, 0.3881], ["Ga", 0.1667, 0.3333, 0.3881], ["Ga", 0.3333, 0.6667, 0.3881], ["Ga", 0.3333, 0.1667, 0.3881], ["Ga", 0.5, 0.5, 0.3881], ["Ga", 0.6667, 0.8333, 0.3881], ["Ga", 0.5, 0.0, 0.3881], ["Ga", 0.6667, 0.3333, 0.3881], ["Ga", 0.8333, 0.6667, 0.3881], ["Ga", 0.8333, 0.1667, 0.3881], ["N", 0.1667, 0.6667, 0.374], ["N", 0.3333, 1.0, 0.374], ["N", 0.1667, 0.1667, 0.374], ["N", 0.3333, 0.5, 0.374], ["N", 0.5, 0.8333, 0.374], ["N", 0.5, 0.3333, 0.374], ["N", 0.6667, 0.6667, 0.374], ["N", 0.8333, 1.0, 0.374], ["N", 0.6667, 0.1667, 0.374], ["N", 0.8333, 0.5, 0.374], ["N", 0.0, 0.8333, 0.374], ["N", 1.0, 0.3333, 0.374], ["H", 0.3333, 1.0, 0.3516], ["H", 0.1667, 0.1667, 0.3516], ["H", 0.3333, 0.5, 0.3516], ["H", 0.5, 0.8333, 0.3516], ["H", 0.6667, 0.6667, 0.3516], ["H", 0.6667, 0.1667, 0.3516], ["H", 0.8333, 0.5, 0.3516], ["H", 0.0, 0.8333, 0.3516], ["H", 1.0, 0.3333, 0.3516], ["Ga", 0.9993, 0.5022, 0.9975], ["Ga", 0.1711, 0.838, 0.9975], ["Ga", 0.9978, 0.9998, 0.001], ["Ga", 0.1789, 0.3304, 0.0017], ["Ga", 0.3279, 0.6549, 0.9996], ["Ga", 0.3302, 0.1817, 0.0007], ["Ga", 0.5, 0.4975, 0.9997], ["Ga", 0.6653, 0.8279, 0.0017], ["Ga", 0.5004, 0.998, 0.9999], ["Ga", 0.6632, 0.3241, 0.9986], ["Ga", 0.8289, 0.6619, 0.9979], ["Ga", 0.8339, 0.1623, 1.0], ["N", 0.1669, 0.6687, 0.0124], ["N", 0.3356, 0.0087, 0.0119], ["N", 0.1608, 0.1591, 0.0172], ["N", 0.3382, 0.5001, 0.0165], ["N", 0.4946, 0.8258, 0.0137], ["N", 0.5043, 0.3345, 0.014], ["N", 0.6676, 0.6635, 0.0145], ["N", 0.8309, 0.9957, 0.0152], ["N", 0.668, 0.1631, 0.0145], ["N", 0.8294, 0.495, 0.0127], ["N", 0.9993, 0.8299, 0.0117], ["N", 0.0059, 0.3348, 0.0109], ["Ga", 0.1668, 0.667, 0.056], ["Ga", 0.3336, 0.0015, 0.056], ["Ga", 0.1661, 0.1657, 0.0586], ["Ga", 0.3347, 0.5007, 0.058], ["Ga", 0.4989, 0.8318, 0.0567], ["Ga", 0.5011, 0.334, 0.0569], ["Ga", 0.6669, 0.6659, 0.057], ["Ga", 0.8331, 0.9996, 0.0574], ["Ga", 0.6667, 0.1665, 0.0569], ["Ga", 0.8323, 0.4993, 0.056], ["Ga", 0.9998, 0.8324, 0.0558], ["Ga", 0.001, 0.3341, 0.0558], ["N", 0.0, 0.5, 0.0711], ["N", 0.1667, 0.8333, 0.0711], ["N", 0.0, 0.0, 0.0711], ["N", 0.1667, 0.3333, 0.0711], ["N", 0.3333, 0.6667, 0.0711], ["N", 0.3333, 0.1667, 0.0711], ["N", 0.5, 0.5, 0.0711], ["N", 0.6667, 0.8333, 0.0711], ["N", 0.5, 0.0, 0.0711], ["N", 0.6667, 0.3333, 0.0711], ["N", 0.8333, 0.6667, 0.0711], ["N", 0.8333, 0.1667, 0.0711], ["Ga", 0.0, 0.5, 0.1141], ["Ga", 0.1667, 0.8333, 0.1141], ["Ga", 0.0, 0.0, 0.1141], ["Ga", 0.1667, 0.3333, 0.1141], ["Ga", 0.3333, 0.6667, 0.1141], ["Ga", 0.3333, 0.1667, 0.1141], ["Ga", 0.5, 0.5, 0.1141], ["Ga", 0.6667, 0.8333, 0.1141], ["Ga", 0.5, 0.0, 0.1141], ["Ga", 0.6667, 0.3333, 0.1141], ["Ga", 0.8333, 0.6667, 0.1141], ["Ga", 0.8333, 0.1667, 0.1141], ["N", 0.1667, 0.6667, 0.1281], ["N", 0.3333, 1.0, 0.1281], ["N", 0.1667, 0.1667, 0.1281], ["N", 0.3333, 0.5, 0.1281], ["N", 0.5, 0.8333, 0.1281], ["N", 0.5, 0.3333, 0.1281], ["N", 0.6667, 0.6667, 0.1281], ["N", 0.8333, 1.0, 0.1281], ["N", 0.6667, 0.1667, 0.1281], ["N", 0.8333, 0.5, 0.1281], ["N", 0.0, 0.8333, 0.1281], ["N", 1.0, 0.3333, 0.1281], ["Ga", 0.1667, 0.6667, 0.1711], ["Ga", 0.3333, 1.0, 0.1711], ["Ga", 0.1667, 0.1667, 0.1711], ["Ga", 0.3333, 0.5, 0.1711], ["Ga", 0.5, 0.8333, 0.1711], ["Ga", 0.5, 0.3333, 0.1711], ["Ga", 0.6667, 0.6667, 0.1711], ["Ga", 0.8333, 1.0, 0.1711], ["Ga", 0.6667, 0.1667, 0.1711], ["Ga", 0.8333, 0.5, 0.1711], ["Ga", 0.0, 0.8333, 0.1711], ["Ga", 1.0, 0.3333, 0.1711], ["N", 0.0, 0.5, 0.1852], ["N", 0.1667, 0.8333, 0.1852], ["N", 0.0, 0.0, 0.1852], ["N", 0.1667, 0.3333, 0.1852], ["N", 0.3333, 0.6667, 0.1852], ["N", 0.3333, 0.1667, 0.1852], ["N", 0.5, 0.5, 0.1852], ["N", 0.6667, 0.8333, 0.1852], ["N", 0.5, 0.0, 0.1852], ["N", 0.6667, 0.3333, 0.1852], ["N", 0.8333, 0.6667, 0.1852], ["N", 0.8333, 0.1667, 0.1852], ["Ga", 0.0, 0.5, 0.2282], ["Ga", 0.1667, 0.8333, 0.2282], ["Ga", 0.0, 0.0, 0.2282], ["Ga", 0.1667, 0.3333, 0.2282], ["Ga", 0.3333, 0.6667, 0.2282], ["Ga", 0.3333, 0.1667, 0.2282], ["Ga", 0.5, 0.5, 0.2282], ["Ga", 0.6667, 0.8333, 0.2282], ["Ga", 0.5, 0.0, 0.2282], ["Ga", 0.6667, 0.3333, 0.2282], ["Ga", 0.8333, 0.6667, 0.2282], ["Ga", 0.8333, 0.1667, 0.2282], ["N", 0.1667, 0.6667, 0.2422], ["N", 0.3333, 1.0, 0.2422], ["N", 0.1667, 0.1667, 0.2422], ["N", 0.3333, 0.5, 0.2422], ["N", 0.5, 0.8333, 0.2422], ["N", 0.5, 0.3333, 0.2422], ["N", 0.6667, 0.6667, 0.2422], ["N", 0.8333, 1.0, 0.2422], ["N", 0.6667, 0.1667, 0.2422], ["N", 0.8333, 0.5, 0.2422], ["N", 0.0, 0.8333, 0.2422], ["N", 1.0, 0.3333, 0.2422], ["H", 0.3333, 1.0, 0.2646], ["H", 0.1667, 0.1667, 0.2646], ["H", 0.3333, 0.5, 0.2646], ["H", 0.5, 0.8333, 0.2646], ["H", 0.6667, 0.6667, 0.2646], ["H", 0.6667, 0.1667, 0.2646], ["H", 0.8333, 0.5, 0.2646], ["H", 0.0, 0.8333, 0.2646], ["H", 1.0, 0.3333, 0.2646], ["O", 0.0134, 0.5089, 0.6564], ["Ti", 0.1676, 0.1483, 0.6853], ["O", 0.3832, 0.8291, 0.7552], ["O", 0.0645, 0.7079, 0.8073], ["O", 0.6435, 0.3924, 0.8084], ["O", 0.1717, 0.877, 0.7657], ["O", 0.554, 0.9052, 0.8611], ["O", 0.8886, 0.5987, 0.7067], ["O", 0.6992, 0.0166, 0.7798], ["O", 0.5036, 0.4903, 0.6548], ["O", 0.7944, 0.6622, 0.8123], ["O", 0.7711, 0.4194, 0.9129], ["O", 0.7225, 0.0963, 0.723], ["Ti", 0.3304, 0.4554, 0.9425], ["O", 0.6707, 0.1553, 0.8179], ["Ti", 0.8907, 0.583, 0.9318], ["O", 0.7716, 0.336, 0.7672], ["O", 0.3073, 0.6912, 0.654], ["Ti", 0.3251, 0.8529, 0.6768], ["O", 0.3282, 0.4735, 0.7494], ["O", 0.8993, 0.0499, 0.9018], ["Ti", 0.0553, 0.1217, 0.9269], ["O", 0.7874, 0.9841, 0.8407], ["O", 0.0201, 0.0566, 0.9626], ["Ti", 0.7839, 0.6367, 0.8621], ["Ti", 0.4485, 0.7534, 0.89], ["Ti", 0.8595, 0.4965, 0.6734], ["O", 0.9724, 0.2808, 0.7568], ["O", 0.6601, 0.3525, 0.6597], ["O", 0.6664, 0.0974, 0.9104], ["O", 0.976, 0.9354, 0.7949], ["Ti", 0.6423, 0.6789, 0.9325], ["Ti", 0.4105, 0.1704, 0.8694], ["O", 0.6014, 0.3399, 0.7211], ["Dy", 0.1819, 0.4023, 0.785], ["O", 0.4364, 0.1601, 0.9103], ["O", 0.412, 0.2605, 0.7683], ["Ti", 0.5162, 0.2103, 0.7955], ["O", 0.0952, 0.0954, 0.85], ["Ti", 0.4966, 0.3702, 0.6804], ["O", 0.3787, 0.4678, 0.8143], ["Ti", 0.0873, 0.959, 0.8732], ["O", 0.5385, 0.798, 0.7254], ["Ti", 0.2126, 0.8683, 0.9189], ["O", 0.839, 0.2207, 0.868], ["O", 0.3514, 0.6042, 0.8646], ["Ti", 0.9471, 0.2639, 0.717], ["Ti", 0.4055, 0.4793, 0.8538], ["O", 0.2562, 0.972, 0.8718], ["Ti", 0.779, 0.4432, 0.7344], ["O", 0.0443, 0.7252, 0.9094], ["Ti", 0.7644, 0.3036, 0.8487], ["O", 0.4836, 0.9794, 0.6543], ["O", 0.9732, 0.5339, 0.9586], ["Ti", 0.7522, 0.0328, 0.8808], ["O", 0.4023, 0.8585, 0.812], ["O", 0.3383, 0.8046, 0.9075], ["O", 0.6747, 0.8223, 0.9605], ["O", 0.1763, 0.8487, 0.6586], ["Dy", 0.3283, 0.0721, 0.7375], ["O", 0.4601, 0.5976, 0.9137], ["O", 0.203, 0.8657, 0.9572], ["O", 0.0359, 0.1742, 0.7045], ["Ti", 0.5833, 0.9774, 0.7475], ["Ti", 0.6234, 0.2415, 0.9211], ["O", 0.5072, 0.0861, 0.7651], ["Ti", 0.8317, 0.2237, 0.7883], ["O", 0.6361, 0.8491, 0.9078], ["O", 0.5145, 0.9643, 0.9609], ["O", 0.5892, 0.5491, 0.7677], ["O", 0.8734, 0.6025, 0.7648], ["Ti", 0.8294, 0.5059, 0.8021], ["O", 0.3693, 0.3113, 0.8694], ["O", 0.5914, 0.7652, 0.8067], ["Ti", 0.4599, 0.4211, 0.7424], ["O", 0.1854, 0.3681, 0.6573], ["Ti", 0.5868, 0.9237, 0.8205], ["O", 0.3715, 0.5847, 0.698], ["O", 0.7407, 0.6467, 0.9012], ["O", 0.1452, 0.0031, 0.7076], ["O", 0.8546, 0.6471, 0.6541], ["Ti", 0.6025, 0.6099, 0.8053], ["Dy", 0.9621, 0.8206, 0.687], ["O", 0.8323, 0.508, 0.8503], ["O", 0.6239, 0.7905, 0.6583], ["O", 0.0946, 0.438, 0.7101], ["Ti", 0.6013, 0.7166, 0.6948], ["O", 0.5268, 0.5311, 0.9586], ["Ti", 0.3361, 0.6622, 0.7333], ["O", 0.8088, 0.1236, 0.9607], ["O", 0.8051, 0.6562, 0.9566], ["O", 0.4254, 0.9979, 0.7064], ["O", 0.8303, 0.3533, 0.7051], ["O", 0.3422, 0.2714, 0.7101], ["Ti", 0.6634, 0.9824, 0.943], ["O", 0.6224, 0.2714, 0.9596], ["O", 0.9291, 0.8133, 0.8585], ["O", 0.8085, 0.1794, 0.6584], ["Ti", 0.9944, 0.7852, 0.7837], ["O", 0.2993, 0.3141, 0.9725], ["O", 0.5964, 0.5815, 0.8495], ["Ti", 0.2537, 0.777, 0.7864], ["O", 0.2815, 0.5614, 0.9625], ["O", 0.6037, 0.2499, 0.8688], ["Dy", 0.6375, 0.1509, 0.6845], ["O", 0.9015, 0.3848, 0.814], ["O", 0.2424, 0.7132, 0.7069], ["Ti", 0.2081, 0.5204, 0.6781], ["O", 0.2053, 0.6008, 0.7733], ["O", 0.7762, 0.7956, 0.7059], ["O", 0.9884, 0.2052, 0.8062], ["O", 0.1775, 0.3097, 0.9228], ["O", 0.3432, 0.2045, 0.6584], ["O", 0.1228, 0.0072, 0.9127], ["Ti", 0.9569, 0.0422, 0.8229], ["O", 0.407, 0.1402, 0.8258], ["O", 0.0374, 0.0161, 0.6574], ["O", 0.558, 0.5265, 0.7081]]}, "definitions": "The barrier for holes is the channel's valence edge less the insulator's, and that for electrons is the insulator's conduction edge less the channel's. By our own rule, the glass's valence edge passes over one filled level for every 20 anions, which in oxides usually puts it 0.2 to 0.7 eV under the highest, and with nitrogen can put it further. Its conduction edge passes over up to as many empty levels that are spread over fewer than ten atoms.", "run_times": ["r²SCAN and HSE06 on the channel's crystal in our DFT code (4 atoms): 11 s on 16 vCPUs (Intel Xeon).", "melt, quench and vibrations of the glass with PET-MAD, 6 runs (106 atoms): 1,213 to 2,264 s each on 4 vCPUs (AMD EPYC, Intel Xeon).", "r²SCAN relaxation of the glass in our DFT code, 6 runs (106 atoms): 212 to 437 s each on 16 vCPUs (AMD EPYC, Intel Xeon).", "levels of the glass in our DFT code, once with HSE06 and twice with dielectric-dependent PBE0, 6 runs (106 atoms): 451 to 888 s each on 16 vCPUs (AMD EPYC, Intel Xeon).", "melt and quench of the insulator on the channel with PET-MAD, 10 runs (286 atoms): 1,099 to 1,858 s each on 16 vCPUs (AMD EPYC).", "r²SCAN relaxation of the stack in our DFT code, 10 runs (376 atoms): 395 to 1,068 s each on 16 vCPUs (AMD EPYC, Intel Xeon)."]}